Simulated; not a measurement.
{"formula": "In2WO6", "space_group": "P2_12_12_1", "property": "electric field gradients and quadrupole couplings", "method": {"name": "r²SCAN", "program": "dft", "known_error": "In our tests on 74 crystals, 83 quadrupole couplings of various elements lay typically 10% from the measured ones, and within 25% four times in five, though small ones can be far off."}, "notes": ["The gradients are for atoms at rest. Vzz is the tensor's principal value of largest size. A coupling is the size of eQVzz/h, for the isotope's tabulated quadrupole moment Q (Stone, IAEA, INDC(NDS)-0833, 2021). A site's number counts its element's sites in the structure's order.", "Spin–orbit coupling is left out, which can move the gradients at and beside In and W. In our tests it moved some heavy elements' by next to nothing, and Bi's in Bi₂Se₃ by over half.", "We haven't compared a gradient at W1 and W2 with measurement, so the known error doesn't cover it.", "The remaining notes are on the crystal's structure and ground state.", "In a wide-gap oxide of Ti, V, Nb, Ta, Mo or W, the gap in r²SCAN is typically 0 to 15% below the measured edge of absorption, by our tests."], "caution": "Some of these results are doubtful; see the notes after them.", "structure": {"cell": {"a": 4.83, "b": 8.922, "c": 20.536}, "sites": [["In", "4a", -0.001, 0.1873, 0.2004], ["In", "4a", 0.002, 0.2103, 0.9334], ["In", "4a", 0.0058, 0.6435, 0.8286], ["In", "4a", 0.0035, 0.629, 0.0617], ["W", "4a", 0.0063, 0.9962, 0.8118], ["W", "4a", 0.0055, 0.9942, 0.0605], ["O", "4a", 0.21, 0.3326, 0.4061], ["O", "4a", 0.2177, 0.64, 0.3914], ["O", "4a", 0.2165, 0.347, 0.6447], ["O", "4a", 0.2283, 0.5225, 0.5135], ["O", "4a", 0.2235, 0.6545, 0.6528], ["O", "4a", 0.2231, 0.4893, 0.7645], ["O", "4a", 0.2269, 0.1388, 0.7652], ["O", "4a", 0.225, 0.0176, 0.1378], ["O", "4a", 0.2284, 0.8323, 0.7821], ["O", "4a", 0.2303, 0.0212, 0.8882], ["O", "4a", 0.2241, 0.1483, 0.0192], ["O", "4a", 0.229, 0.8424, 0.0244]], "relaxed_in": "r²SCAN", "starting_structure": "a calculated one from the Materials Project"}, "values": {"sites": {"In1": {"Vzz_1e21_V_per_m2": -2.7, "asymmetry": 0.96, "Vzz_axis": "at 34° to its shortest bond (to O)", "isotope": "115In", "quadrupole_coupling_size_MHz": 50.3, "highest_NQR_line_MHz": 7.73}, "In2": {"Vzz_1e21_V_per_m2": 2.96, "asymmetry": 0.84, "Vzz_axis": "at 64° to its shortest bond (to O)", "isotope": "115In", "quadrupole_coupling_size_MHz": 55.3, "highest_NQR_line_MHz": 8.68}, "In3": {"Vzz_1e21_V_per_m2": -4.1, "asymmetry": 0.4, "Vzz_axis": "at 31° to its shortest bond (to O)", "isotope": "115In", "quadrupole_coupling_size_MHz": 76.5, "highest_NQR_line_MHz": 12.6}, "In4": {"Vzz_1e21_V_per_m2": -3.98, "asymmetry": 0.42, "Vzz_axis": "towards a neighbouring O", "isotope": "115In", "quadrupole_coupling_size_MHz": 74.2, "highest_NQR_line_MHz": 12.2}, "W1": {"Vzz_1e21_V_per_m2": -3.48, "asymmetry": 0.99}, "W2": {"Vzz_1e21_V_per_m2": 4.92, "asymmetry": 0.62}, "O1": {"Vzz_1e21_V_per_m2": -3.51, "asymmetry": 0.9, "isotope": "17O", "quadrupole_coupling_size_MHz": 2.17, "highest_NQR_line_MHz": 0.583}, "O2": {"Vzz_1e21_V_per_m2": -3.84, "asymmetry": 0.62, "isotope": "17O", "quadrupole_coupling_size_MHz": 2.38, "highest_NQR_line_MHz": 0.671}, "O3": {"Vzz_1e21_V_per_m2": -4.19, "asymmetry": 0.85, "isotope": "17O", "quadrupole_coupling_size_MHz": 2.59, "highest_NQR_line_MHz": 0.703}, "O4": {"Vzz_1e21_V_per_m2": 5.02, "asymmetry": 0.73, "isotope": "17O", "quadrupole_coupling_size_MHz": 3.11, "highest_NQR_line_MHz": 0.861}, "O5": {"Vzz_1e21_V_per_m2": -4.37, "asymmetry": 0.68, "isotope": "17O", "quadrupole_coupling_size_MHz": 2.71, "highest_NQR_line_MHz": 0.754}, "O6": {"Vzz_1e21_V_per_m2": -4.03, "asymmetry": 0.79, "isotope": "17O", "quadrupole_coupling_size_MHz": 2.5, "highest_NQR_line_MHz": 0.683}, "O7": {"Vzz_1e21_V_per_m2": 4.17, "asymmetry": 0.8, "isotope": "17O", "quadrupole_coupling_size_MHz": 2.58, "highest_NQR_line_MHz": 0.706}, "O8": {"Vzz_1e21_V_per_m2": -3.96, "asymmetry": 0.86, "isotope": "17O", "quadrupole_coupling_size_MHz": 2.45, "highest_NQR_line_MHz": 0.663}, "O9": {"Vzz_1e21_V_per_m2": 4.37, "asymmetry": 0.85, "isotope": "17O", "quadrupole_coupling_size_MHz": 2.7, "highest_NQR_line_MHz": 0.733}, "O10": {"Vzz_1e21_V_per_m2": 4.97, "asymmetry": 0.68, "isotope": "17O", "quadrupole_coupling_size_MHz": 3.07, "highest_NQR_line_MHz": 0.857}, "O11": {"Vzz_1e21_V_per_m2": -3.92, "asymmetry": 0.64, "isotope": "17O", "quadrupole_coupling_size_MHz": 2.43, "highest_NQR_line_MHz": 0.681}, "O12": {"Vzz_1e21_V_per_m2": 3.18, "asymmetry": 0.74, "isotope": "17O", "quadrupole_coupling_size_MHz": 1.97, "highest_NQR_line_MHz": 0.544}}}, "ground_state": {"method": "r²SCAN", "program": "dft", "energy_above_hull_meV_per_atom": 8, "magnetic_order": "none"}, "notes_on_the_results": {"notes": ["By Löwdin's projections, In2's p orbital along the axis of Vzz holds 0.38 electrons, and the two across it 0.38 each on average; In3's p orbital along the axis of Vzz holds 0.39 electrons, and the two across it 0.37 each on average; In4's p orbital along the axis of Vzz holds 0.37 electrons, and the two across it 0.37 each on average. These counts move charge from anions to cations, so they compare only between sites with like neighbours, and to about 0.03 electron. In our tests an imbalance of under 0.2 electron followed the gradient poorly.", "Where the asymmetry is near 1, Vzz's sign and axis say little.", "The remaining notes are on the crystal's structure and ground state.", "The crystal lies 8 meV per atom above another structure of this formula, one built by analogy with a form of Fe₂WO₆, in space group Pbcn."]}, "run_times": {"this_property": ["r²SCAN single point with electric field gradients (72 atoms, 60 k-points): 89 s on 16 vCPUs (AMD EPYC).", "r²SCAN single point (72 atoms, 60 k-points): 2.5 min on 16 vCPUs (AMD EPYC).", "Together these used 63 vCPU-minutes."]}}